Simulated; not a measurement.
{"material": "amorphous InGaZnO₄", "defect": "W in place of In", "method": "These results are calculated by density functional theory, in the hybrid HSE06 unless a key names another functional. The film is modelled by 6 periodic cells, with no surface, which were chosen from 8 for a low energy and a wide gap. First the learned potential PET-MAD-S 1.6 quenched them from the melt at about 60 K/ps, with springs to keep hot anions from pairing. r²SCAN then aged each by keeping whichever of over 100 local disturbances lowered it, and r²SCAN+rVV10 relaxed it to zero stress. Plain r²SCAN then relaxed its atoms once more. Each site is a random In atom of a cell. The film only relaxes about the defect, and isn't melted or annealed with it, so an impurity that was there during growth may be bonded otherwise. Our plane-wave PAW DFT code relaxed each charge at fixed volume and spin, first in r²SCAN (500 eV) from distorted starts and from the neighbouring charges' structures, and then in HSE06 (450 eV) from the best of those, at the k-point (¼, ¼, ¼), with Γ too for the band edges. Spin–orbit coupling and zero-point motion are left out. Charged cells have Kumagai and Oba's correction, and vertical levels that of Gake et al., both in our own code, with the film's dielectric constants from perturbation theory in r²SCAN, at Γ in one to three of its cells.", "known_error": "In our tests, mostly on vacancies, H and main-group guests in oxides and nitrides, a site's thermodynamic level in HSE06 moved by 0.05 eV in VASP at the same structures (root mean square), by 0.2 in a cell four times as large, and by 0.2 with 60% more starts, which moved a mean of six sites by 0.1. Most hardly moved, and a few by 1 eV or more. Those starts moved HSE06's vertical levels by 0.4 eV, and formation energies in both HSE06 and r²SCAN by 0.2, apart from two sites in Si₃N₄. Where we compared them, HSE06's gaps of such cells lay from about 1.5 eV under measured ones (SiO₂ and AlN) to about 1 over (Nb₂O₅), so whether a level near an edge is in a real film's gap isn't settled.", "check_against_measurements": "In HSE06, eleven vertical levels in amorphous oxides were 0.9 eV from measured absorption, photoemission and detrapping energies (root mean square), which misses our bar of 0.6, though an absorption also has the attraction that these leave out. The error in a change was 1.2 eV, against 2.1 for predicting none. HSE06's thermodynamic levels in two silicate glasses failed against redox potentials in melts: under 80% of pairs were in order, and changes were worse than predicting none. A melt compensates each charge and these cells don't, and the errors follow the defect's charge, by about 1 eV for each unit.", "definitions": "A level is the Fermi level at which two relaxed charges are equal in energy, whatever barrier lies between them. A vertical level keeps the atoms of its first charge, and has no attraction between electron and hole. Each method's edges are its own highest filled and lowest empty levels of the same cell with nothing added. They can be tail states, and they and the film's own traps can lie on the miscoordinated atoms that a fast quench leaves. U is the level at which a charge gains an electron less that at which it loses one. It is given only at sites where every carrier is on or beside the defect, and the spin on the W changes in both steps with no bond between anions made or broken, so its mean needn't be the difference of the mean levels. A carrier counts as spread if under about half of it lies in a sphere of 15 atoms' volume. So small a cell can't hold a shallow, hydrogen-like state. A state with no unpaired electron is spin-restricted. Each method has its own state of each charge, which is the lowest that it found, except that one with a spread carrier has to be 0.7 eV lower to count, and one with a carrier trapped elsewhere 0.5 eV. Charges that weren't tried can be lower, as the film itself can trap further carriers. A bond is any contact within 0.45 Å of the covalent radii's sum that no third atom bridges at over 80°. Formation energies have the Fermi level at the method's own valence edge, and exchange atoms with bcc W and tetragonal In. They leave out what the glass itself gained, where undoing the defect shows a gain. If the W held all the change, its formal valence would be the charge plus 3.", "charges_tried": ["+3", "+2", "+1", "0", "−1"], "sites": 6, "levels": [{"charges": "+3/+2", "above_valence_edge_in_hse06_ev": {"mean": 2.52, "standard_deviation": 0.46, "sites": 6}, "below_conduction_edge_in_hse06_ev": {"mean": 0.17, "standard_deviation": 0.38, "sites": 6}, "above_valence_edge_by_site_in_hse06_ev": [2.67, 2.45, 2.23, 2.6, 1.93, 3.28], "above_valence_edge_in_r2scan_ev": {"mean": 1.74, "standard_deviation": 0.39, "sites": 6}, "notes_on_hse06": ["At 1 of the 6 sites it lies above the conduction edge, so charge +2 is at best metastable."]}, {"charges": "+2/+1", "above_valence_edge_in_hse06_ev": {"mean": 2.89, "standard_deviation": 0.34, "sites": 5}, "below_conduction_edge_in_hse06_ev": {"mean": -0.22, "standard_deviation": 0.36, "sites": 5}, "above_valence_edge_by_site_in_hse06_ev": [3.04, 2.97, 3.31, null, 2.75, 2.39], "above_valence_edge_where_all_carriers_are_on_or_beside_the_defect_in_hse06_ev": {"mean": 3.02, "standard_deviation": 0.23, "sites": 4}, "above_valence_edge_in_r2scan_ev": {"mean": 1.89, "standard_deviation": 0.88, "sites": 2}, "notes_on_hse06": ["At 4 of the 6 sites it lies above the conduction edge, so charge +1 is at best metastable.", "At 1 of the 6 sites there is no value, as a carrier is spread over the cell at charge +1.", "At 1 of the 6 sites neither charge is the lowest anywhere in the gap.", "At 1 of the 6 sites a carrier lies mainly on the film's atoms beyond the defect's first neighbours at charge +1, in a trap that the film has anyway or that the defect made."]}, {"charges": "+1/0", "above_valence_edge_in_hse06_ev": null, "below_conduction_edge_in_hse06_ev": null, "above_valence_edge_by_site_in_hse06_ev": [null, null, null, null, null, null], "notes_on_hse06": ["At 5 of the 6 sites there is no value, as a carrier is spread over the cell at charge 0.", "At 1 of the 6 sites there is no value, as a carrier is spread over the cell at charge +1 and 0."]}, {"charges": "0/−1", "above_valence_edge_in_hse06_ev": null, "below_conduction_edge_in_hse06_ev": null, "above_valence_edge_by_site_in_hse06_ev": [null, null, null, null, null, null], "notes_on_hse06": ["At all 6 sites there is no value, as a carrier is spread over the cell at charge 0 and −1."]}, {"charges": "+3/+1", "above_valence_edge_in_hse06_ev": {"mean": 2.7, "standard_deviation": 0.21, "sites": 5}, "below_conduction_edge_in_hse06_ev": {"mean": -0.03, "standard_deviation": 0.11, "sites": 5}, "above_valence_edge_by_site_in_hse06_ev": [2.85, 2.71, 2.77, null, 2.34, 2.83], "above_valence_edge_where_all_carriers_are_on_or_beside_the_defect_in_hse06_ev": {"mean": 2.67, "standard_deviation": 0.23, "sites": 4}, "above_valence_edge_in_r2scan_ev": {"mean": 1.93, "standard_deviation": 0.14, "sites": 2}, "notes_on_hse06": ["At 4 of the 6 sites it lies above the conduction edge, so charge +1 is at best metastable.", "At 1 of the 6 sites there is no value, as a carrier is spread over the cell at charge +1.", "At 1 of the 6 sites a carrier lies mainly on the film's atoms beyond the defect's first neighbours at charge +1, in a trap that the film has anyway or that the defect made."]}], "vertical_levels": [{"from_charge": "+2", "to_charge": "+3", "above_valence_edge_in_hse06_ev": {"mean": 1.11, "standard_deviation": 0.17, "sites": 6}, "below_conduction_edge_in_hse06_ev": {"mean": 1.58, "standard_deviation": 0.14, "sites": 6}, "above_valence_edge_by_site_in_hse06_ev": [1.06, 1.16, 1.16, 1.38, 0.86, 1.03]}, {"from_charge": "+1", "to_charge": "+2", "above_valence_edge_in_hse06_ev": {"mean": 1.76, "standard_deviation": 0.13, "sites": 4}, "below_conduction_edge_in_hse06_ev": {"mean": 0.89, "standard_deviation": 0.1, "sites": 4}, "above_valence_edge_by_site_in_hse06_ev": [1.92, 1.8, 1.66, null, 1.64, null], "notes_on_hse06": ["At 2 of the 6 sites there is no value, as a carrier lay away from the defect, the orbital nearest the gap wasn't the defect's, the changed state wasn't found on it, or a calculation failed. The mean leaves such sites out."]}], "u_by_charge_in_hse06_ev": {"+2": {"mean": 0.7, "standard_deviation": 0.32, "sites": 4}}, "states_in_hse06": [{"charge": "+3", "sites_where_it_is_the_lowest_of_the_charges_tried_somewhere_in_the_gap": 6, "sites_by_unpaired_electrons": {"0": 6}, "bonds_of_the_added_W": {"O": {"mean_number": 5.8, "mean_length_angstrom": 1.93}}, "formation_energy_in_r2scan_ev": {"mean": -5.02, "standard_deviation": 0.51, "sites": 6}}, {"charge": "+2", "sites_by_where_its_carriers_lie": {"on or beside the defect": 6}, "sites_where_it_is_the_lowest_of_the_charges_tried_somewhere_in_the_gap": 5, "sites_by_unpaired_electrons": {"1": 6}, "sites_by_element_with_most_spin": {"W": 6}, "spin_on_the_added_W_where_the_state_has_unpaired_electrons": {"mean": 0.73, "standard_deviation": 0.01, "sites": 6}, "bonds_of_the_added_W": {"O": {"mean_number": 5.8, "mean_length_angstrom": 1.98}}, "formation_energy_in_r2scan_ev": {"mean": -3.28, "standard_deviation": 0.35, "sites": 6}}, {"charge": "+1", "sites_by_where_its_carriers_lie": {"on or beside the defect": 4, "some spread over the cell": 1, "some trapped elsewhere in the film": 1}, "sites_where_it_is_the_lowest_of_the_charges_tried_somewhere_in_the_gap": 0, "sites_by_unpaired_electrons": {"2": 4, "0": 1}, "sites_by_element_with_most_spin": {"W": 4}, "the_guests_spin_and_bonds_are_of": "the 4 of these sites with no carrier elsewhere", "spin_on_the_added_W_where_the_state_has_unpaired_electrons": {"mean": 1.47, "standard_deviation": 0.02, "sites": 4}, "bonds_of_the_added_W": {"O": {"mean_number": 6.0, "mean_length_angstrom": 2.05}}, "formation_energy_in_r2scan_ev": {"mean": -1.39, "standard_deviation": 0.56, "sites": 2}}, {"charge": "0", "sites_by_where_its_carriers_lie": {"some spread over the cell": 6}, "sites_where_it_is_the_lowest_of_the_charges_tried_somewhere_in_the_gap": 0}, {"charge": "−1", "sites_by_where_its_carriers_lie": {"some spread over the cell": 6}, "sites_where_it_is_the_lowest_of_the_charges_tried_somewhere_in_the_gap": 0}], "film": {"cells": 6, "atoms_in_a_cell": {"Ga": 15, "In": 15, "O": 60, "Zn": 15}, "atoms_of_all_its_cells_by_number_of_bonds_in_r2scan": {"Ga": {"4": 48, "5": 37, "6": 5}, "In": {"5": 43, "6": 47}, "O": {"2": 1, "3": 147, "4": 210, "5": 2}, "Zn": {"3": 1, "4": 60, "5": 28, "6": 1}}, "density_in_r2scan_rvv10_g_per_cm3": 6.09, "static_dielectric_constant_in_r2scan": 12.78, "electronic_dielectric_constant_in_r2scan": 4.14, "gap_in_hse06_ev": 2.69, "gap_in_r2scan_ev": 1.5, "cells_found_to_trap_one_hole_stably_with_nothing_added_in_hse06": "6 of 6", "level_of_that_hole_above_valence_edge_in_hse06_ev": {"mean": 0.62, "standard_deviation": 0.11, "sites": 6}, "cells_found_to_trap_one_electron_stably_with_nothing_added_in_hse06": "0 of 6"}, "run_times": ["a batch of r²SCAN relaxations in our DFT code, 120 runs (105 atoms): 16 to 950 s each on 16 vCPUs (AMD EPYC, Intel Xeon).", "a batch of r²SCAN single points in our DFT code, 6 runs (105 atoms): 10 to 14 s each on 16 vCPUs (AMD EPYC).", "a batch of HSE06 relaxations in our DFT code, 50 runs (105 atoms): 70 to 2,033 s each on 16 vCPUs (AMD EPYC).", "a batch of HSE06 single points in our DFT code, 12 runs (105 atoms): 35 to 434 s each on 16 vCPUs (AMD EPYC)."]}